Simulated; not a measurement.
{"formula": "Ce2O3", "space_group": "P-3m1", "property": "a magnetic insulator's quasiparticle gap, and each spin's band edges", "method": {"name": "spin-polarised G₀W₀, starting from the crystal as relaxed in r²SCAN+U (U = 1 eV on Ce)", "program": "VASP 6.6.1; our DFT code", "settings": {"start": "HSE06"}, "as_run": ["G₀W₀ from HSE06, by VASP, on its structure and magnetic order from r²SCAN+U, with the screening's full dependence on frequency and without spin–orbit coupling or phonons. The f orbitals of Ce are filled as in the ground state, but neither HSE06 nor G₀W₀ has a U."], "by_quantity": ["band gap, least direct gap: G₀W₀ from HSE06"], "in_general": "One step of many-body perturbation theory corrects each spin's band edges, in the ground state's magnetic order. Multiplets and phonons are left out, as is spin–orbit coupling unless named. Against 15 magnets' measured, mostly optical gaps, G₀W₀ from r²SCAN missed by 0.35 eV on average. From HSE06 it was near for Mn²⁺, and otherwise 0.8–1.8 eV too wide. In one more, nearly gapless in r²SCAN, both were far too narrow. VASP calculates every self-energy. Our own scripts extrapolate its results in mesh and basis, carry the basis's effect from state to state by a fit, interpolate between k-points, and add spin–orbit shifts from r²SCAN+U, or else PBEsol+U.", "caveats": ["In tests on several magnets, a second GW code with other pseudopotentials gave gaps up to 0.6 eV wider or narrower, which the stated numerical error doesn't cover.", "A structure of 1926 has it in P321. This is the accepted one, in P-3m1."]}, "caution": "Some of these results are doubtful; see the notes after them.", "structure": {"cell": {"a": 3.877, "c": 6.091}, "sites": [["Ce", "2d", "1/3", "2/3", 0.2458], ["O", "1a", 0, 0, 0], ["O", "2d", "1/3", "2/3", 0.6457]], "relaxed_in": "r²SCAN+U (U = 1 eV on Ce)", "starting_structure": "a calculated one from the Materials Project"}, "values": {"band_gap_by_G₀W₀_from_HSE06_in_eV": 2.56, "least_direct_gap_within_one_spin_by_G₀W₀_from_HSE06_in_eV": 2.56, "splitting_of_the_conduction_edge_between_the_spins_by_G₀W₀_from_HSE06_in_eV": 0, "splitting_of_the_valence_edge_between_the_spins_by_G₀W₀_from_HSE06_in_eV": 0, "edges_in_opposite_spins_by_G₀W₀_from_HSE06": false, "band_gap_of_the_HSE06_run_from_which_G₀W₀_starts_in_eV": 2.87, "margin_from_the_conduction_edge_up_to_the_lowest_empty_d_level_by_G₀W₀_from_HSE06_in_eV": 1.21, "band_gap_by_G₀W₀_from_HSE06_with_spin–orbit_coupling_in_eV": null, "splitting_of_the_conduction_edge_between_the_spins_by_G₀W₀_from_HSE06_with_spin–orbit_coupling_in_eV": null, "margin_from_the_conduction_edge_up_to_the_lowest_empty_d_level_by_G₀W₀_from_HSE06_with_spin–orbit_coupling_in_eV": null}, "notes_on_the_results": {"notes": ["G₀W₀ from HSE06, by VASP, on its structure and magnetic order from r²SCAN+U, with the screening's full dependence on frequency and without spin–orbit coupling or phonons. The f orbitals of Ce are filled as in the ground state, but neither HSE06 nor G₀W₀ has a U.", "Band gap by G₀W₀: 2.56 eV, direct, at K. Other k-points, in another valley or along a flat band, lie so near an edge in energy that whether the gap is direct is too close to tell.", "By their charge within the atoms' spheres, the states at the top are 96% Ce f, and those at the bottom 32% Ce d. At the bottom, most of the charge lies between the spheres. At the k-points that were calculated, the lowest empty level with 35% or more of its charge in d orbitals lies 1.21 eV above the bottom. It has 42% in them, with most on Ce. In HSE06 that margin is 0.93 eV. The bands are mixed, so counting d levels from another share moves G₀W₀'s margin, to 0.00 eV from 30% and 3.91 eV from 50%. In these runs HSE06's own gap is 2.87 eV, and these two states lie 2.91 eV apart in it. The electrons' permittivity ε∞, in the RPA on HSE06's orbitals, is 3.9 on the finest mesh. The quasiparticles' weights Z are 0.74 at the top and 0.83 at the bottom.", "Convergence: meshes of 18 and 32 k-points, with the screening and the empty bands cut off at 100 eV, put the two edge states 2.69 eV apart. Extrapolating the mesh changes that by 0.00 eV, and extrapolating the basis by −0.12 eV. These steps are numerical, and only their sum is G₀W₀'s gap. The basis's effect was found by G₀W₀ from r²SCAN+U on a coarse mesh, with cutoffs of up to 400 eV, and carried to these states by a fit on their orbitals. The gap's numerical error is about ±0.13 eV, mostly from the basis.", "Spin–orbit coupling isn't added, since that is set up here only for d shells.", "Spin–orbit coupling on Ce could move the gap by tenths of an eV or more, either way. In our one test against measurement with Ce³⁺, G₀W₀ from r²SCAN gave Ce₂O₃ a gap of 1.6 eV, and G₀W₀ from HSE06 one of 2.6, where its optical gap is 2.4 (as listed by Petit et al., 2005, arXiv:cond-mat/0503667)."], "on_the_method": {"caveats": ["The gap's numerical error is about ±0.13 eV, mostly from the basis.", "Spin–orbit coupling on Ce could move the gap by tenths of an eV or more, either way. In our one test against measurement with Ce³⁺, G₀W₀ from r²SCAN gave Ce₂O₃ a gap of 1.6 eV, and G₀W₀ from HSE06 one of 2.6, where its optical gap is 2.4 (as listed by Petit et al., 2005, arXiv:cond-mat/0503667)."], "uncertainty_of_the_calculation": {"band gap": "0.13 eV"}}}, "run_times": {"this_calculation": ["Our DFT code, r²SCAN+U single point with band energies (5 atoms, 576 k-points, bands at 7 k-points, spin-polarised): 19 s on 4 vCPUs (AMD EPYC)."]}}